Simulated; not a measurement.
{"formula": "Bi2IrSe4Cl", "space_group": "C2/m", "property": "Mössbauer parameters", "of": {"nucleus": "193Ir"}, "method": {"name": "r²SCAN+rVV10", "program": "dft", "known_error": "These runs use's own PAW data, which differ from the ground state's."}, "notes": ["Spin–orbit coupling is left out, which can move the gradients at and beside Bi and Ir. In our tests it moved some heavy elements' by next to nothing, and Bi's in Bi₂Se₃ by over half.", "The remaining notes are on the crystal's structure and ground state.", "Without spin–orbit coupling, the gap in r²SCAN+rVV10 of a compound of Pb, Bi or Po can be far wider than the real one, as it is in PbTe and Bi₂Te₃."], "caution": "The crystal's structure or ground state is in some doubt; see the notes after the results.", "values": {"sites": {"Ir": {"isomer_shift_mm_per_s": -1.16, "quadrupole_splitting_mm_per_s": 1.48, "Vzz_1e21_V_per_m2": 8.8, "asymmetry": 0.74, "Vzz_axis": "at 72° to its shortest bond (to Se)"}}}, "structure": {"cell": {"a": 12.243, "b": 3.929, "c": 8.735, "beta": 114.74}, "sites": [["Bi", "4i", 0.195, 0, 0.7188], ["Ir", "2a", 0, 0, 0], ["Se", "4i", 0.1515, 0, 0.3026], ["Se", "4i", 0.3853, 0, 0.0441], ["Cl", "2d", 0, 0.5, 0.5]], "relaxed_in": "r²SCAN+rVV10", "starting_structure": "a calculated one, made by putting other elements into a structure from the Materials Project or the Crystallography Open Database and relaxing it with the learned potential PET-OMat"}, "ground_state": {"method": "r²SCAN+rVV10", "program": "dft", "energy_above_hull_meV_per_atom": 37, "magnetic_order": "none"}, "notes_on_the_results": {"notes": ["The parameters are for atoms at rest. Velocities are for the γ ray of 73 keV. The splitting has the sign of eQVzz, for the ground level's tabulated quadrupole moment Q of +751 mb (Stone, IAEA, INDC(NDS)-0833, 2021).", "By Löwdin's projections in the DFT code, Ir's d orbitals hold 7.93 electrons, and dxy + dx²−y² − (dxz + dyz)/2 − dz² is −0.06, with z along the axis of Vzz. These counts move charge from anions to cations, so they compare only between sites with like neighbours, and to about 0.03 electron. A positive imbalance makes Vzz more positive, but uneven p orbitals, which aren't counted, often outweigh it.", "The isomer shift is against Ir metal, from the density at the nucleus by a straight line that is fitted to the measured shifts of 7 sites. So few sites make the known error itself unsure, and five of them are complex ions, which we calculated in salts of our own choice.", "The remaining notes are on the crystal's structure and ground state.", "The crystal's relaxation moved far from the starting structure."]}, "run_times": {"this_property": ["r²SCAN+rVV10 single point with electric field gradients (8 atoms, 240 k-points): 35 s on 4 vCPUs (Intel Xeon).", "r²SCAN+rVV10 single point (8 atoms, 240 k-points): 46 s on 4 vCPUs (Intel Xeon).", "Together these used 5.4 vCPU-minutes."]}}